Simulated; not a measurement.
{"formula": "Fr3BAs2", "space_group": "C2/c", "property": "relaxed structure and formation energy", "method": {"name": "r²SCAN+rVV10", "program": "dft", "known_error": "On compounds with a large volume per atom in our tests, it missed measured formation enthalpies by 0.06 eV per atom and volumes by 1.7% on average."}, "notes": ["A learned potential took the relaxation's first steps, and DFT finished it. No distortion of lower symmetry was looked for, except any that an order of spins or orbitals brings, so the crystal may be unstable against one.", "The values with spin–orbit coupling rest on a further run, with no atom moved. All the others leave it out.", "The hull is built from a list of measured and predicted phases of these elements, in the same method. Most of those were relaxed by a learned potential and then loosely by DFT, which in a few left the potential's cell as it was.", "A label such as Fr1 counts that element's sites, in the structure's order.", "Our list of phases has no other structure of this formula, so none was compared.", "Nearly all the compounds of Fr from which the hull is built are copies of like elements' compounds, so a missing competing phase is likelier than usual.", "Francium has no stable isotope, so this crystal is radioactive.", "The gap in r²SCAN+rVV10 is typically 20 to 30% too narrow, by our tests."], "structure": {"cell": {"a": 10.145, "b": 9.964, "c": 10.156, "beta": 109.69}, "sites": [["Fr", "4e", 0, 0.1595, 0.25], ["Fr", "8f", 0.1998, 0.4486, 0.9818], ["B", "4e", 0, 0.7904, 0.25], ["As", "8f", 0.1221, 0.2123, 0.6472]], "relaxed_in": "r²SCAN+rVV10", "before_relaxation": {"source": "a guess, made by putting other elements into another crystal's structure, with its cell estimated from like compounds, by learned potentials and a fit to DFT's volumes", "space_group": "C2/c", "cell": {"a": 10.264, "b": 10.145, "c": 10.26, "beta": 110}, "sites": [["Fr", "4e", 0, 0.1506, 0.25], ["Fr", "8f", 0.207, 0.4468, 0.981], ["B", "4e", 0, 0.785, 0.25], ["As", "8f", 0.1205, 0.2168, 0.6447]]}}, "values": {"formation_energy_eV_per_atom": -0.485, "energy_above_hull_meV_per_atom": 0, "band_gap_eV": 1.43, "gap_is_direct": false, "least_direct_gap_eV": 1.5, "density_g_per_cm3": 5.7, "volume_Å3_per_atom": 40.27, "magnetic_order": "none", "formation_energy_with_spin_orbit_eV_per_atom": -0.49, "band_gap_with_spin_orbit_eV": 1.42, "least_direct_gap_with_spin_orbit_eV": 1.5, "dimensions_of_bonding": 3, "is_polar": false, "nearest_neighbours_Å": {"B–As": 1.87, "Fr–B": 3.48}, "neighbours": {"Fr1": "1 B at 3.68 Å, 6 As (4 at 3.84 and 2 at 4.15 Å) and 6 Fr (2 at 3.94, 2 at 4.56 and 2 at 4.66 Å)", "Fr2": "2 B at 3.48 and 3.69 Å, 6 As at 3.67 to 4.35 Å and 5 Fr at 3.94 to 4.66 Å", "B": "2 As at 1.87 Å (178° apart) and 5 Fr (2 at 3.48, 1 at 3.68 and 2 at 3.69 Å)", "As": "1 B at 1.87 Å and 8 Fr at 3.67 to 4.15 Å"}, "lowest_mixture_of_other_formulas": [{"formula": "Fr5As4", "space_group": "C2/m", "share_of_atoms": 0.536, "formation_energy_eV_per_atom": -0.545, "structure_is_by_analogy": true}, {"formula": "Fr3As", "space_group": "P6_3cm", "share_of_atoms": 0.27, "formation_energy_eV_per_atom": -0.389, "structure_is_by_analogy": true}, {"formula": "B6As", "space_group": "R-3m", "share_of_atoms": 0.194, "formation_energy_eV_per_atom": -0.211, "structure_is_from": "the Materials Project"}], "energy_above_that_mixture_meV_per_atom": -47}, "notes_on_the_results": {"notes": ["The formation energy is relative to bcc Fr (a calculated form, as the solid has never been made), α-rhombohedral B and grey As.", "The relaxed crystal is itself among the listed phases, one built by analogy with a form of Cs₃BAs₂.", "No moments survive from a start with parallel spins.", "The band gap is indirect, from a point near k = (0.45, 0.17, −0.41) to Γ. The least direct gap lies at Γ. Here k is in the reciprocal axes of the conventional cell."]}, "run_times": {"relaxation_and_ground_state": ["The learned potential PET-MAD, first guess at the structure, which DFT may not use (12 atoms): 13 s on 4 vCPUs (Intel Xeon).", "r²SCAN+rVV10 single point, 2 runs (12 atoms): 46 s (12 k-points) and 1.8 min (24 k-points, spin-polarised) on 4 vCPUs (Intel Xeon).", "r²SCAN+rVV10 relaxation, 2 runs (12 atoms): 21 s (96 k-points, 2 steps) and 99 s (24 k-points, 8 steps) on 16 vCPUs.", "r²SCAN+rVV10 single point with band energies, 3 runs (12 atoms, 24 k-points): from 12 s (bands at 17 k-points) to 19 s (bands at 43 k-points) on 16 vCPUs (Intel Xeon), summing to 45 s.", "r²SCAN+rVV10+SOC single point with band energies (12 atoms, 12 k-points, bands at 11 k-points): 91 s on 16 vCPUs (Intel Xeon).", "Together these used 79 vCPU-minutes."]}}